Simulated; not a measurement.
{"formula": "Zr2MnRu", "space_group": "Fm-3m", "property": "Bader charges", "method": {"name": "r²SCAN, with Bader's analysis of the density", "program": "our DFT code", "known_error": "In our tests on over 100 crystals, our DFT code's and VASP's mean charges of an element differed by 0.01 e in the median, and by about 0.3 e at most, in perchlorates, where our DFT code's match a calculation with all the electrons."}, "notes": ["A Bader charge is not an oxidation state: in a salt it's usually smaller, and in an alloy it also counts how the atoms share the space.", "Our own script averages the atoms' charges, and gives any maximum of the density on a bond between two like atoms of a non-metal or metalloid to those atoms.", "Electrons between the atoms, as in an electride, count as an atom's unless the density has a maximum there.", "The remaining notes are on the crystal's structure and ground state.", "r²SCAN can give a metal moments that are too large, or that the real one lacks, and can choose the wrong order."], "values": {"mean_charges_e": {"Zr": 1.29, "Mn": -0.55, "Ru": -2.03}, "mean_basin_volumes_Å3": {"Zr": 14.7, "Mn": 17.2, "Ru": 24.7}}, "structure": {"cell": {"a": 6.581}, "sites": [["Zr", "8c", 0.25, 0.25, 0.25], ["Mn", "4a", 0, 0, 0], ["Ru", "4b", 0.5, 0.5, 0.5]], "relaxed_in": "r²SCAN", "starting_structure": "a calculated one from the Alexandria database"}, "ground_state": {"method": "r²SCAN", "program": "our DFT code", "energy_above_hull_meV_per_atom": 127, "magnetic_order": "ferromagnetic"}, "run_times": {"this_property": ["Our DFT code, r²SCAN single point with Bader charges (4 atoms, 14×14×14 k-mesh, spin-polarised): 54 s on 4 vCPUs (Intel Xeon)."]}}